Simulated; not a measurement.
{"formula": "C7H12O2", "space_group": "P2_1", "property": "electric field gradients and quadrupole couplings", "method": {"name": "r²SCAN+rVV10", "program": "dft", "known_error": "In our tests on 74 crystals, 83 quadrupole couplings of various elements lay typically 10% from the measured ones, and within 25% four times in five, though small ones can be far off."}, "notes": ["The gradients are for atoms at rest. Vzz is the tensor's principal value of largest size. A coupling is the size of eQVzz/h, for the isotope's tabulated quadrupole moment Q (Stone, IAEA, INDC(NDS)-0833, 2021). A site's number counts its element's sites in the structure's order.", "Our tests had no ²H. Where water or a CH₃, NH₃ or NH₄ group turns, a measured coupling is an average, and can be far smaller.", "The remaining notes are on the crystal's structure and ground state.", "In a crystal of molecules, the gap in r²SCAN+rVV10 was typically 35 to 45% narrower than by G₀W₀ in our tests."], "caution": "Some of these results are doubtful; see the notes after them.", "values": {"sites": {"C1": {"Vzz_1e21_V_per_m2": -3.81, "asymmetry": 0.97}, "C2": {"Vzz_1e21_V_per_m2": 5.1, "asymmetry": 0.12}, "C3": {"Vzz_1e21_V_per_m2": -0.67, "asymmetry": 0.92}, "C4": {"Vzz_1e21_V_per_m2": 1.02, "asymmetry": 0.94}, "C5": {"Vzz_1e21_V_per_m2": 0.63, "asymmetry": 0.64}, "C6": {"Vzz_1e21_V_per_m2": -0.5, "asymmetry": 0.39}, "C7": {"Vzz_1e21_V_per_m2": 1.09, "asymmetry": 0.68}, "H1": {"Vzz_1e21_V_per_m2": 2.56, "asymmetry": 0.06, "isotope": "2H", "quadrupole_coupling_size_MHz": 0.177, "highest_NQR_line_MHz": 0.135}, "H2": {"Vzz_1e21_V_per_m2": 2.64, "asymmetry": 0.03, "isotope": "2H", "quadrupole_coupling_size_MHz": 0.182, "highest_NQR_line_MHz": 0.138}, "H3": {"Vzz_1e21_V_per_m2": 2.64, "asymmetry": 0.03, "isotope": "2H", "quadrupole_coupling_size_MHz": 0.182, "highest_NQR_line_MHz": 0.138}, "H4": {"Vzz_1e21_V_per_m2": 2.63, "asymmetry": 0.02, "isotope": "2H", "quadrupole_coupling_size_MHz": 0.182, "highest_NQR_line_MHz": 0.137}, "H5": {"Vzz_1e21_V_per_m2": 2.79, "asymmetry": 0.03, "isotope": "2H", "quadrupole_coupling_size_MHz": 0.193, "highest_NQR_line_MHz": 0.146}, "H6": {"Vzz_1e21_V_per_m2": 2.79, "asymmetry": 0.03, "isotope": "2H", "quadrupole_coupling_size_MHz": 0.193, "highest_NQR_line_MHz": 0.146}, "H7": {"Vzz_1e21_V_per_m2": 2.81, "asymmetry": 0.03, "isotope": "2H", "quadrupole_coupling_size_MHz": 0.194, "highest_NQR_line_MHz": 0.147}, "H8": {"Vzz_1e21_V_per_m2": 2.68, "asymmetry": 0.03, "isotope": "2H", "quadrupole_coupling_size_MHz": 0.185, "highest_NQR_line_MHz": 0.14}, "H9": {"Vzz_1e21_V_per_m2": 2.71, "asymmetry": 0.02, "isotope": "2H", "quadrupole_coupling_size_MHz": 0.187, "highest_NQR_line_MHz": 0.142}, "H10": {"Vzz_1e21_V_per_m2": 2.83, "asymmetry": 0.03, "isotope": "2H", "quadrupole_coupling_size_MHz": 0.196, "highest_NQR_line_MHz": 0.148}, "H11": {"Vzz_1e21_V_per_m2": 2.78, "asymmetry": 0.03, "isotope": "2H", "quadrupole_coupling_size_MHz": 0.192, "highest_NQR_line_MHz": 0.145}, "H12": {"Vzz_1e21_V_per_m2": 2.65, "asymmetry": 0.03, "isotope": "2H", "quadrupole_coupling_size_MHz": 0.183, "highest_NQR_line_MHz": 0.139}, "O1": {"Vzz_1e21_V_per_m2": -15.3, "asymmetry": 0.03, "Vzz_axis": "at 89° to its shortest bond (to C)", "isotope": "17O", "quadrupole_coupling_size_MHz": 9.47, "highest_NQR_line_MHz": 2.84}, "O2": {"Vzz_1e21_V_per_m2": 15.4, "asymmetry": 0.29, "Vzz_axis": "at 29° to its shortest bond (to C)", "isotope": "17O", "quadrupole_coupling_size_MHz": 9.53, "highest_NQR_line_MHz": 2.81}}}, "structure": {"cell": {"a": 6.585, "b": 7.347, "c": 7.479, "beta": 110.4}, "sites": [["C", "2a", 0.0175, 0, 0.0352], ["C", "2a", 0.0701, 0.4715, 0.3124], ["C", "2a", 0.0934, 0.1032, 0.6587], ["C", "2a", 0.246, 0.9414, 0.0684], ["C", "2a", 0.2856, 0.4807, 0.4743], ["C", "2a", 0.3279, 0.0673, 0.7832], ["C", "2a", 0.3744, 0.0808, 0.9969], ["H", "2a", 0.0077, 0.3322, 0.2942], ["H", "2a", 0.0443, 0.2417, 0.6799], ["H", "2a", 0.079, 0.0918, 0.5088], ["H", "2a", 0.2453, 0.8099, -0.0006], ["H", "2a", 0.2634, 0.4481, 0.6084], ["H", "2a", 0.3203, 0.9219, 0.2219], ["H", "2a", 0.3525, 0.6182, 0.4855], ["H", "2a", 0.3407, 0.2189, 0.035], ["H", "2a", 0.3732, 0.9304, 0.7518], ["H", "2a", 0.4014, 0.3859, 0.4508], ["H", "2a", 0.434, 0.1612, 0.7439], ["H", "2a", 0.4529, 0.556, 0.9281], ["O", "2a", 0.0469, 0.5378, 0.835], ["O", "2a", 0.1238, 0.5167, 0.1428]], "relaxed_in": "r²SCAN+rVV10", "starting_structure": "a measured one from the Crystallography Open Database"}, "ground_state": {"method": "r²SCAN+rVV10", "program": "dft", "energy_above_hull_meV_per_atom": 109, "magnetic_order": "none"}, "notes_on_the_results": {"notes": ["By Löwdin's projections, O1's p orbital along the axis of Vzz holds 1.83 electrons, and the two across it 1.47 each on average; O2's p orbital along the axis of Vzz holds 1.27 electrons, and the two across it 1.71 each on average. These counts move charge from anions to cations, so they compare only between sites with like neighbours, and to about 0.03 electron. In our tests such counts followed large changes of a gradient, but not always those of about 10%.", "Where the asymmetry is near 1, Vzz's sign and axis say little.", "The remaining notes are on the crystal's structure and ground state.", "Its volume ends 7% smaller than in the measured structure from which it began. The calculation leaves out thermal and zero-point expansion."]}, "run_times": {"this_property": ["r²SCAN+rVV10 single point with electric field gradients (42 atoms, 120 k-points): 14 s on 16 vCPUs (AMD EPYC).", "r²SCAN+rVV10 single point (42 atoms, 120 k-points): 20 s on 16 vCPUs (AMD EPYC).", "Together these used 9.1 vCPU-minutes."]}}